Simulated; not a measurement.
{"material": "amorphous SiO₂/largely crystalline HfO₂ with an oxide layer of 75% Na and 25% Tb", "family": "dipole layers between amorphous silica and largely crystalline hafnia", "design": {"dopant": "Na", "codopant": "Tb", "share": 25}, "added_cations_1e14_per_cm2": {"Na": 5.44, "Tb": 1.81}, "method": "Learned potentials made this structure. NEP89 quenched the two films, and PET-MAD relaxed them, and then, with every mass set to 25 u, melted the middle of the stack at 5000 K, held it at 3200 K for 4.5 ps, cooled it to 1400 K in 9 ps and then to 100 K, and relaxed it. r²SCAN in our DFT code at 500 eV (PAW, Γ point, dipole correction) then relaxed it for up to 12 steps, towards 0.12 eV/Å. Atoms tagged 0 stayed where the potentials put them, and those tagged 2 moved as one body. The undoped stacks' and crystalline oxides' values were calculated beforehand in our DFT code, with the same PAW files. A threshold shift is the vacuum step of a blank, which is the same stack with a layer of HfO₂, less this stack's. The learned potential is poor for open 4f shells, so it melted Y in place of Tb, and only the DFT relaxation tells the two apart. There Tb is trivalent, with its 4f electrons held in the core, so their levels are left out of the gap.", "check_against_measurements": "This method missed its check: for six elements, differences between mean shifts were 0.32 V off, where 0.25 was allowed and predicting no change gives 0.44. That supports a large change's direction, and not its size. The other quantities are unchecked. No measured shift was compared for Na. No measured shift was compared for Tb.", "limits": "There is no silicon channel, gate metal or fixed charge, and the layer was put at the interface by hand. The potentials have no explicit long-range electrostatics. PET-MAD's energies favour large dipoles more than r²SCAN's do, so it probably exaggerates differences between layers. The slab's free faces can set its gap. The melt's height is fixed by an assumed volume for each oxide, which the added thickness mostly repeats.", "note": "This is one small glass. Its step scatters from glass to glass by 0.6 to 1.2 V, depending on the layer, so only the mean of many is a prediction. A state's shares are as our DFT code divides it among the atoms, and another division would give other shares.", "caution": "Some of these results are doubtful; see the notes after them.", "zero_of_the_shifts": "The blank only adds HfO₂ to HfO₂, which should shift nothing, yet its vacuum step lies 0.26 ± 0.05 V from that of the stack with no layer, for an unknown cause. So the zero of these shifts is unsure by about that much, and those from the blank were mostly more negative than the measured ones.", "threshold_shift_of_all_cells_V": {"mean": -1.317, "standard_error": 0.083, "cells": 126, "mean_from_the_stack_with_no_layer": -1.059}, "r2SCAN": {"vacuum_step_hafnia_less_silica_eV": 0.101, "slab_gap_eV": 3.69, "highest_filled_state_shares": {"O": 0.95, "Si": 0.0, "Hf": 0.04, "Na": 0.0, "Tb": 0.0}, "lowest_empty_state_shares": {"O": 0.61, "Si": 0.28, "Hf": 0.01, "Na": 0.09, "Tb": 0.01}, "threshold_shift_V": -0.897, "largest_force_left_eV_per_angstrom": 0.522, "dopants": {"Na": {"effective_coordination_number": 3.87, "oxygen_bond_angstrom": 2.342, "share_of_its_oxygens_on_Si": 0.71, "share_of_its_oxygens_on_Hf": 0.38}, "Tb": {"effective_coordination_number": 4.65, "oxygen_bond_angstrom": 2.233, "share_of_its_oxygens_on_Si": 0.6, "share_of_its_oxygens_on_Hf": 0.4}}, "Si_O_Si_bridges": 41, "oxygens_on_one_Si": 13, "O_O_bonds": 0}, "structure_from_the_learned_potentials": {"cell_angstrom": [10.5, 10.5, 28.0], "elements": "O Si O O Si O O O Si O O O Si Si O O Si O O Si Si Si O O O O O O O Si Si O O Si O Si Si O Si O O O O O O O Si O O Si O Si O Si O Si O O O Si O O O Si O O Si Si O O O O O O Hf O O Hf O Hf O Hf O O Hf O O O O O O Hf O O Hf Hf O O Hf O Hf O O O O O O Hf Hf Hf O Hf O Hf Hf O Hf O O O O Hf O O O Hf Hf O O Hf O O O Hf O O Hf O O O Hf O O O Na Na O O Na Na Na Na Tb Tb O O O O", "tags": "11101001111001111000000001101101110011010000100011111010011010010000101122212222121121212211212111112211211111222112112211221221122212111222122111111111111111", "positions_angstrom": [[0.292, 8.645, 12.171], [0.103, 9.847, 13.287], [6.067, 6.239, 8.845], [5.727, 4.44, 7.101], [5.576, 3.055, 15.443], [9.86, 3.636, 5.702], [4.069, 10.345, 7.44], [9.225, 9.36, 14.092], [0.546, 1.884, 11.676], [6.702, 3.78, 9.396], [7.34, 9.707, 15.817], [3.89, 1.062, 5.098], [5.192, 7.603, 5.886], [5.994, 1.129, 10.784], [0.872, 4.788, 9.8], [3.218, 5.712, 8.898], [1.63, 6.063, 9.06], [2.062, 2.992, 5.45], [9.553, 6.292, 5.86], [6.739, 4.906, 8.259], [4.602, 10.347, 5.895], [10.162, 10.208, 6.328], [0.714, 2.523, 7.638], [4.682, 3.587, 5.014], [3.867, 2.398, 7.356], [1.264, 10.221, 14.231], [2.156, 2.07, 11.928], [0.279, 1.008, 5.53], [8.892, 2.307, 8.919], [8.246, 8.416, 9.073], [3.622, 2.554, 5.737], [1.321, 7.332, 10.035], [4.673, 1.956, 11.402], [8.475, 8.61, 15.381], [6.201, 0.14, 6.062], [4.479, 6.776, 8.729], [1.173, 7.349, 11.684], [0.448, 1.459, 10.122], [4.22, 1.172, 8.382], [3.055, 1.197, 9.501], [7.399, 4.626, 5.126], [4.439, 8.884, 5.188], [8.222, 4.952, 7.573], [5.248, 6.187, 5.091], [5.651, 1.149, 9.164], [1.017, 6.368, 7.567], [5.783, 4.693, 5.509], [9.318, 7.638, 8.195], [0.047, 6.078, 11.933], [10.359, 4.705, 11.084], [2.581, 7.181, 12.386], [3.252, 1.161, 11.104], [10.185, 0.777, 12.491], [8.778, 4.847, 6.026], [6.087, 10.248, 11.53], [7.301, 9.563, 6.565], [8.658, 9.953, 5.786], [0.088, 3.396, 12.032], [6.601, 4.297, 15.537], [10.303, 7.266, 6.951], [7.365, 2.033, 11.086], [10.142, 0.188, 7.882], [4.367, 7.405, 7.256], [8.014, 3.099, 10.025], [7.586, 9.566, 8.168], [0.325, 8.695, 6.297], [10.347, 1.604, 8.649], [0.586, 2.57, 6.022], [8.826, 4.389, 10.618], [6.732, 8.081, 6.163], [8.023, 8.126, 10.543], [4.419, 7.828, 9.902], [8.81, 9.399, 20.972], [5.311, 6.676, 21.171], [1.811, 8.15, 22.557], [7.078, 8.05, 18.484], [3.552, 1.754, 22.981], [0.057, 0.314, 21.451], [5.304, 4.146, 20.975], [0.057, 5.562, 21.458], [7.054, 5.163, 19.275], [5.313, 8.149, 22.562], [3.619, 8.042, 19.237], [5.066, 5.521, 17.381], [7.058, 0.312, 21.458], [3.48, 5.328, 19.353], [7.056, 1.752, 22.986], [6.927, 2.741, 18.627], [0.061, 9.445, 22.924], [1.808, 6.675, 21.169], [3.744, 0.45, 15.755], [8.751, 9.136, 18.832], [1.807, 1.426, 21.165], [3.569, 2.808, 19.095], [8.805, 2.898, 22.562], [1.828, 3.92, 18.874], [3.504, 0.045, 19.277], [4.42, 3.16, 14.327], [5.292, 9.73, 15.619], [6.476, 1.629, 15.444], [1.805, 2.898, 22.558], [7.064, 9.445, 22.934], [1.713, 0.058, 17.419], [5.448, 0.273, 17.602], [3.56, 7.006, 22.981], [3.114, 10.241, 11.751], [1.845, 5.338, 17.305], [5.278, 4.008, 18.779], [1.792, 9.206, 18.902], [3.476, 1.289, 17.593], [0.057, 1.751, 22.982], [3.558, 5.563, 21.456], [8.81, 6.676, 21.17], [0.124, 6.585, 17.677], [0.118, 1.386, 17.803], [8.807, 1.429, 21.169], [8.738, 3.965, 18.779], [9.371, 8.088, 16.674], [3.563, 9.448, 22.932], [0.062, 7.003, 22.985], [0.07, 2.821, 19.193], [5.412, 9.181, 18.862], [5.316, 9.396, 20.976], [5.308, 1.425, 21.172], [1.776, 2.568, 17.229], [8.812, 8.149, 22.559], [7.058, 5.561, 21.459], [0.107, 5.332, 19.305], [7.743, 7.288, 14.828], [3.558, 0.312, 21.455], [7.048, 4.194, 22.936], [1.814, 9.397, 20.971], [8.988, 2.546, 17.212], [5.305, 2.9, 22.56], [7.182, 0.004, 19.321], [0.121, 0.056, 19.386], [3.498, 6.691, 17.804], [8.799, 4.148, 20.978], [7.062, 7.002, 22.986], [1.805, 4.147, 20.975], [7.346, 1.223, 17.335], [0.05, 4.194, 22.932], [3.554, 4.197, 22.933], [4.758, 2.914, 16.919], [2.312, 9.083, 15.581], [2.971, 1.113, 13.897], [10.477, 8.007, 19.085], [1.816, 7.821, 17.306], [2.784, 3.967, 15.668], [4.148, 3.984, 12.331], [8.544, 7.402, 12.576], [7.609, 0.668, 13.379], [7.056, 6.116, 16.591], [4.409, 8.6, 11.896], [9.028, 0.082, 17.446], [4.757, 8.254, 16.929], [4.916, 8.845, 13.985], [9.011, 5.364, 17.299]]}, "structure_after_r2SCAN": {"cell_angstrom": [10.5, 10.5, 28.0], "elements": "O Si O O Si O O O Si O O O Si Si O O Si O O Si Si Si O O O O O O O Si Si O O Si O Si Si O Si O O O O O O O Si O O Si O Si O Si O Si O O O Si O O O Si O O Si Si O O O O O O Hf O O Hf O Hf O Hf O O Hf O O O O O O Hf O O Hf Hf O O Hf O Hf O O O O O O Hf Hf Hf O Hf O Hf Hf O Hf O O O O Hf O O O Hf Hf O O Hf O O O Hf O O Hf O O O Hf O O O Na Na O O Na Na Na Na Tb Tb O O O O", "tags": "11101001111001111000000001101101110011010000100011111010011010010000101122212222121121212211212111112211211111222112112211221221122212111222122111111111111111", "positions_angstrom": [[0.556, 8.617, 12.097], [0.405, 9.706, 13.322], [6.073, 6.246, 8.83], [5.727, 4.44, 7.101], [6.31, 2.395, 15.364], [9.86, 3.636, 5.702], [4.069, 10.345, 7.44], [9.645, 9.004, 14.142], [0.616, 1.76, 11.696], [6.758, 3.842, 9.447], [7.92, 9.033, 16.016], [3.89, 1.062, 5.098], [5.192, 7.603, 5.886], [6.074, 1.162, 10.683], [0.911, 4.726, 9.751], [3.258, 5.676, 8.842], [1.673, 6.006, 9.032], [2.062, 2.992, 5.45], [9.553, 6.292, 5.86], [6.739, 4.906, 8.259], [4.602, 10.347, 5.895], [10.162, 10.208, 6.328], [0.714, 2.523, 7.638], [4.682, 3.587, 5.014], [3.867, 2.398, 7.356], [1.582, 10.086, 14.258], [2.205, 1.93, 11.964], [0.279, 1.008, 5.53], [8.917, 2.353, 8.903], [8.275, 8.439, 9.085], [3.622, 2.554, 5.737], [1.446, 7.258, 10.031], [4.785, 1.983, 11.344], [9.072, 8.054, 15.39], [6.201, 0.14, 6.062], [4.479, 6.776, 8.729], [1.397, 7.286, 11.678], [0.426, 1.376, 10.126], [4.22, 1.172, 8.382], [3.11, 1.138, 9.549], [7.399, 4.626, 5.126], [4.439, 8.884, 5.188], [8.222, 4.952, 7.573], [5.248, 6.187, 5.091], [5.701, 1.225, 9.072], [1.017, 6.368, 7.567], [5.783, 4.693, 5.509], [9.318, 7.638, 8.195], [0.294, 5.991, 11.964], [10.489, 4.643, 11.102], [2.808, 7.208, 12.39], [3.374, 1.143, 11.154], [10.341, 0.622, 12.568], [8.778, 4.847, 6.026], [6.258, 10.248, 11.328], [7.301, 9.563, 6.565], [8.658, 9.953, 5.786], [0.135, 3.281, 11.982], [7.294, 3.675, 15.362], [10.303, 7.266, 6.951], [7.414, 2.106, 11.082], [10.142, 0.188, 7.882], [4.367, 7.405, 7.256], [8.095, 3.164, 10.031], [7.586, 9.566, 8.168], [0.325, 8.695, 6.297], [10.347, 1.604, 8.649], [0.586, 2.57, 6.022], [8.912, 4.433, 10.66], [6.732, 8.081, 6.163], [8.104, 8.15, 10.565], [4.426, 7.859, 9.856], [9.544, 8.694, 20.841], [6.044, 5.971, 21.04], [2.545, 7.445, 22.426], [7.794, 7.345, 18.398], [4.286, 1.049, 22.85], [0.791, -0.392, 21.32], [6.037, 3.441, 20.843], [0.791, 4.857, 21.326], [7.782, 4.481, 19.119], [6.046, 7.444, 22.43], [4.353, 7.352, 19.091], [5.777, 4.833, 17.258], [7.792, -0.393, 21.327], [4.199, 4.643, 19.214], [7.79, 1.046, 22.855], [7.641, 2.055, 18.511], [0.794, 8.74, 22.793], [2.542, 5.97, 21.038], [4.371, -0.264, 15.592], [9.484, 8.451, 18.709], [2.541, 0.721, 21.034], [4.287, 2.107, 18.978], [9.538, 2.193, 22.431], [2.557, 3.24, 18.745], [4.224, -0.652, 19.158], [5.153, 2.488, 14.252], [5.925, 9.05, 15.496], [7.204, 0.975, 15.331], [2.538, 2.193, 22.427], [7.797, 8.74, 22.803], [2.436, -0.603, 17.323], [6.101, -0.385, 17.477], [4.294, 6.301, 22.85], [3.433, 10.231, 11.847], [2.565, 4.673, 17.174], [5.999, 3.321, 18.664], [2.512, 8.52, 18.777], [4.194, 0.603, 17.489], [0.791, 1.046, 22.851], [4.292, 4.858, 21.325], [9.543, 5.971, 21.039], [0.851, 5.893, 17.554], [0.842, 0.724, 17.675], [9.541, 0.724, 21.037], [9.456, 3.271, 18.647], [10.058, 7.434, 16.563], [4.296, 8.743, 22.801], [0.795, 6.298, 22.854], [0.798, 2.138, 19.068], [6.131, 8.495, 18.731], [6.049, 8.691, 20.845], [6.042, 0.72, 21.041], [2.507, 1.91, 17.095], [9.545, 7.444, 22.427], [7.791, 4.856, 21.328], [0.847, 4.648, 19.169], [8.34, 6.762, 14.769], [4.291, -0.393, 21.324], [7.782, 3.489, 22.804], [2.548, 8.692, 20.84], [9.69, 1.863, 17.1], [6.038, 2.195, 22.429], [7.9, -0.688, 19.162], [0.838, -0.636, 19.253], [4.212, 6.014, 17.658], [9.533, 3.443, 20.846], [7.796, 6.297, 22.855], [2.539, 3.442, 20.844], [8.066, 0.509, 17.221], [0.784, 3.489, 22.8], [4.287, 3.492, 22.801], [5.495, 2.241, 16.82], [2.616, 8.635, 15.439], [3.442, 0.812, 13.951], [11.201, 7.313, 18.957], [2.53, 7.17, 17.154], [3.526, 3.334, 15.593], [5.843, 3.627, 12.578], [8.698, 7.29, 12.546], [7.803, 0.185, 13.113], [7.77, 5.494, 16.547], [4.687, 8.528, 11.862], [9.787, -0.595, 17.318], [5.473, 7.535, 16.75], [5.96, 8.402, 13.662], [9.742, 4.683, 17.173]]}, "notes_on_the_results": {"known_limit": "Where our DFT code holds a lanthanide's 4f shell in the core, it uses pslibrary's PAW files with an added f projector. That projector was set by agreement with VASP, so a repeat in VASP isn't wholly independent. "}, "run_times": ["melt and quench of 2 cells with the learned potential PET-MAD, 64 runs (158 atoms): 2,491 to 6,196 s each on 4 vCPUs (AMD EPYC, Intel Xeon).", "r²SCAN relaxation in our DFT code, 127 runs (158 atoms): 100 to 1,220 s each on 16 vCPUs (AMD EPYC, Intel Xeon).", "HSE06 single point in our DFT code, 4 runs (158 atoms): 748 to 918 s each on 16 vCPUs (Intel Xeon)."]}